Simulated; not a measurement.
{"formula": "Ba6Zn5In", "space_group": "Cmmm", "property": "plasma frequency and Fermi velocity", "method": {"name": "r²SCAN", "program": "The DFT code and BoltzTraP2 26.3.1", "known_error": "In our tests on 28 metals, its plasma frequencies missed the measured ones by 13% in the median and were mostly too high, most of all in the magnets Fe and FeSn, at 1.7 and 2.6 times the measured."}, "notes": ["BoltzTraP2 interpolated the bands from 1576 irreducible k-points. The sums over the Fermi surface are at 300 K, without spin–orbit coupling. The plasma frequency is Drude's, unscreened. All electrons are taken to have one mean free path λ, which isn't calculated. Correlations that make electrons heavier are left out."], "structure": {"cell": {"a": 5.795, "b": 17.41, "c": 8.283}, "sites": [["Ba", "4k", 0, 0, 0.2408], ["Ba", "8n", 0, 0.3308, 0.2481], ["Zn", "2b", 0.5, 0, 0], ["Zn", "4i", 0, 0.1669, 0], ["Zn", "4j", 0, 0.1598, 0.5], ["In", "2c", 0.5, 0, 0.5]], "relaxed_in": "r²SCAN", "starting_structure": "a calculated one from the Alexandria database"}, "values": {"plasma_frequency_eV": 3.54, "rms_fermi_velocity_1e5_m_per_s": 5.16, "resistivity_times_mean_free_path_1e-16_ohm_m2": 21.3, "lowest_plasma_frequency_eV": 3.13, "highest_plasma_frequency_eV": 3.81, "resistivity_times_mean_free_path_along_best_axis_1e-16_ohm_m2": 18.5, "resistivity_times_mean_free_path_along_worst_axis_1e-16_ohm_m2": 25.8}, "ground_state": {"method": "r²SCAN", "program": "dft", "energy_above_hull_meV_per_atom": 44, "magnetic_order": "none"}, "notes_on_the_results": {"notes": ["The plasma frequency is 3.81 eV along a, 3.64 along b and 3.13 along c, with a root mean square of 3.54. On their own k-mesh, these sums have 0.63 states per eV and atom at the Fermi level.", "The resistivity times λ is 18.5 × 10⁻¹⁶ Ω m² along a, 20.7 along b and 25.8 along c, with a harmonic mean of 21.3."]}, "run_times": {"this_property": ["r²SCAN single point with band energies, 9 runs (12 atoms, 120 k-points): from 12 s (bands at 42 k-points) to 78 s (bands at 1,576 k-points) on 16 vCPUs (AMD EPYC), summing to 4.6 min.", "BoltzTraP2, band interpolation and Boltzmann transport, 5 runs (12 atoms, 8 bands): from 3 s (42 irreducible k-points) to 13 s (1,576 irreducible k-points) on 4 vCPUs (Intel Xeon), summing to 29 s.", "Together these used 75 vCPU-minutes."]}}